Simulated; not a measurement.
{"title": "The residual resistivity of Ta2N (anti-CdI2 type) with F on sites of N, 12.1 for each 100 of all its sites, which is 36% of its N sites", "composition, at.%": {"Ta": 66.7, "N": 21.2, "F": 12.1}, "the perfect crystal": "Ta2N (anti-CdI2 type), P-3m1 (164)", "series": ["The residual resistivity of Ta2N (anti-CdI2 type) with F on sites of N", "The residual resistivity of Ta2N (anti-CdI2 type) with defects, about 12 for each 100 of all the crystal's sites", "The residual resistivity of nitrides with F on sites of N, about 12 for each 100 of all the crystal's sites"], "method": "The Kubo–Greenwood formula, summed by our own script on the levels and velocities of plane-wave PAW DFT in VASP 6.6.1, in r²SCAN, PBEsol and LDA, all on structures that PBEsol relaxed at 520 eV on 2×2×2 k-points. Each method has one self-consistent run on each cell, on 8 other inequivalent k-points, at 400 eV, with a Gaussian smearing of 0.1 eV and the PBE PAW datasets N, F and Ta. The runs have no spin, and no moments were tried. A periodic cell conducts perfectly by itself, so each one's conductivity, as a mean over directions, was summed with an added scattering rate η of 0.1 to 0.5 eV (a Lorentzian's half width), and fitted to 1/(ρ + aη) + cη. The result is the cells' mean ρ, and the extrapolation is our own. The atoms are at rest, so it leaves out phonons, as well as grain boundaries, surfaces, spin–orbit coupling and localisation beyond the cell.", "structures found by": "Three supercells of different shapes each had 132 Ta and 66 N sites. In each, 24 random N atoms were replaced by F. Each cell was shaken and relaxed on the learned potential PET-MAD, and PBEsol then relaxed its atoms and its cell. The disorder is frozen in, and wasn't annealed. We didn't calculate whether the crystal would hold so much, or would hold it in this form, so a real film may instead have other defects, clusters or a second phase.", "our tests": "We compared about 680 of our results with about 3 defects for each 100 sites, in PBEsol, with the dilute limit by another method and program, which they needn't match exactly. In hosts with ample carriers, about 530 defects with no spin gave a median of 0.99 times that limit, with four fifths between 0.78 and 1.22 times, and all between 0.3 and 2.5. Another 70 weak scatterers, whose limit is under 5 µΩ·cm, gave 0.8 to 2.3 times, and 34 that were run with spin 0.2 to 1.9. In semimetals and other hosts with few carriers, 46 gave 0.1 to 3.3 times. That leaves out the cases that we call unresolved and ten whose guests lay in another place, and no larger amount was compared. The functionals share these errors, so their spread is no bound on them.", "lab check": "This method narrowly passed its lab check on crystals. r²SCAN (or PBEsol, for three with moments) was off by a factor of 1.32 on average, where our limit for passing is 1.35, against the measured residual resistivities of 21 crystals with 2 to 26% of vacancies or solutes. It gave 0.6 to 1.3 times the measured value, but 3.5 times for one nitride whose perfect crystal is unstable. It put in the right order all ten pairs that differ only in amount, and whose measured values differ by over 20%. None had interstitials or exchanged atoms, and none was of NiAl, TiN, Ru, Mo, Rh or Ir.", "doubts": ["Some of these results are doubtful; see the notes after them."], "results": {"r²SCAN": {"the residual resistivity, in µΩ·cm": 181, "the same from each cell alone, µΩ·cm": [184, 173, 187], "the same from η of 0.2 to 0.6 eV, µΩ·cm": 181, "the same for the perfect crystal, which should give zero, µΩ·cm": 1.1, "states at the Fermi level, per eV and atom": 0.45, "the perfect crystal's states there": 0.37}, "PBEsol": {"the residual resistivity, in µΩ·cm": 173, "the same from each cell alone, µΩ·cm": [177, 164, 178], "the same from η of 0.2 to 0.6 eV, µΩ·cm": 172, "the same for the perfect crystal, which should give zero, µΩ·cm": 1.0, "states at the Fermi level, per eV and atom": 0.49, "the perfect crystal's states there": 0.37}, "LDA": {"the residual resistivity, in µΩ·cm": 171, "the same from each cell alone, µΩ·cm": [175, 163, 176], "the same from η of 0.2 to 0.6 eV, µΩ·cm": 171, "the same for the perfect crystal, which should give zero, µΩ·cm": 1.0, "states at the Fermi level, per eV and atom": 0.49, "the perfect crystal's states there": 0.38}}, "the methods' range, as % of their mean": 6, "the resistivity over the number of defects for each 100 of all the sites, µΩ·cm": {"r²SCAN": 15, "PBEsol": 14, "LDA": 14}, "each element's rough share of the states at the Fermi level within the atoms' spheres, in r²SCAN, %": {"Ta": 96, "N": 2, "F": 2}, "the relaxed cells, in PBEsol": {"density, g/cm³": 15.1, "the perfect crystal's density, g/cm³": 15.8, "swelling over the perfect crystal with as many sites, % by volume (unsure by 0.5 points or more)": 4.8, "the largest principal strain of any cell against the perfect crystal, at equal volumes, % (unsure by up to 2 points)": 4.0, "rms move of the atoms from their sites, Å": 0.5, "shortest and typical distance from an atom of the first element to the nearest of the second, Å": {"F–F": [2.15, 2.27], "F–N": [2.33, 2.68], "F–Ta": [2.03, 2.13], "N–N": [2.83, 3.02], "N–Ta": [1.99, 2.13], "Ta–Ta": [2.56, 2.78]}}, "the first cell": {"vectors, Å": [[6.005, -5.425, 10.012], [9.027, 10.998, 0.069], [-7.508, 8.302, 10.104]], "atoms, Å": [["N", -1.48, 2.97, 20.06], ["N", -1.6, 2.73, 15.08], ["N", -3.03, 5.56, 9.99], ["N", 3.03, 0.04, 4.98], ["N", 2.97, 0.2, 9.99], ["N", 3.02, 0.15, 15.15], ["N", 1.32, 2.79, 4.85], ["N", 1.39, 2.8, 10.0], ["N", 1.41, 2.84, 14.99], ["N", -1.5, 8.32, 10.08], ["N", -1.57, 8.66, 15.45], ["N", -3.07, 11.07, 9.99], ["N", 5.99, 0.25, 10.03], ["N", 4.43, 2.91, 10.08], ["N", 2.89, 5.53, 4.83], ["N", 2.94, 5.61, 15.23], ["N", 1.4, 8.27, 4.93], ["N", 1.46, 8.41, 15.29], ["N", -1.5, 13.78, 10.1], ["N", 9.01, 0.1, 10.02], ["N", 7.36, 2.89, 5.17], ["N", 7.5, 2.8, 10.1], ["N", 5.97, 5.57, 15.15], ["N", 4.51, 8.25, 4.86], ["N", 4.88, 8.29, 9.74], ["N", 4.49, 8.37, 15.22], ["N", 3.03, 10.99, 5.03], ["N", 3.18, 10.54, 9.58], ["N", 2.98, 11.12, 15.28], ["N", 0.04, 16.45, 10.16], ["N", 10.54, 2.69, 10.04], ["N", 8.91, 5.61, 5.17], ["N", 7.52, 8.27, 4.96], ["N", 6.05, 10.94, 4.96], ["N", 4.51, 13.7, 5.23], ["N", 4.38, 13.8, 15.29], ["N", 3.06, 16.53, 10.18], ["N", 10.51, 8.37, 5.17], ["N", 10.72, 8.39, 10.13], ["N", 9.05, 10.98, 4.99], ["N", 9.02, 11.04, 10.06], ["N", 8.92, 11.0, 15.23], ["F", -1.48, 3.38, 5.35], ["F", 5.84, 12.82, 9.69], ["F", -3.01, 5.99, 15.7], ["F", -4.91, 9.04, 10.2], ["F", 4.76, -3.07, 9.52], ["F", -0.13, 5.33, 4.75], ["F", 1.18, 6.43, 10.7], ["F", -0.83, 6.3, 15.14], ["F", -0.33, 5.24, 19.35], ["F", 4.58, 2.52, 4.88], ["F", 4.94, 2.19, 14.79], ["F", 2.89, 7.02, 9.47], ["F", 1.5, 8.67, 10.45], ["F", 1.68, 12.08, 10.77], ["F", 5.48, 4.73, 4.83], ["F", 7.69, 6.49, 10.91], ["F", 3.57, 12.94, 9.91], ["F", 9.94, 6.16, 10.74], ["F", 7.71, 8.69, 10.22], ["F", 7.0, 9.02, 15.1], ["F", 6.25, 10.55, 9.88], ["F", 6.31, 10.98, 15.64], ["F", 4.58, 11.76, 11.69], ["F", 12.27, 6.27, 10.25], ["Ta", 0.17, 1.91, 1.29], ["Ta", 1.54, 0.94, 3.74], ["Ta", -1.46, 5.14, 6.67], ["Ta", -0.12, 3.65, 8.75], ["Ta", -1.53, 4.58, 11.15], ["Ta", -0.17, 3.54, 13.68], ["Ta", -1.46, 4.52, 16.23], ["Ta", -0.05, 3.33, 18.44], ["Ta", -3.11, 7.37, 11.21], ["Ta", -1.87, 6.13, 13.32], ["Ta", 4.43, -0.42, 6.55], ["Ta", 5.94, -1.4, 8.75], ["Ta", 3.18, 2.07, 1.6], ["Ta", -2.91, 8.84, 13.69], ["Ta", 4.51, -0.67, 11.26], ["Ta", -0.23, 3.36, 3.43], ["Ta", 2.81, 1.92, 6.3], ["Ta", 4.44, 1.16, 8.82], ["Ta", 2.92, 1.98, 11.31], ["Ta", 4.19, 0.8, 13.45], ["Ta", 2.85, 2.03, 16.45], ["Ta", -1.55, 6.56, 8.9], ["Ta", 1.5, 4.47, 6.19], ["Ta", 2.9, 3.67, 8.78], ["Ta", 1.35, 4.47, 11.38], ["Ta", 2.78, 3.94, 13.77], ["Ta", 1.46, 4.58, 16.31], ["Ta", -2.91, 9.32, 8.76], ["Ta", 0.06, 7.65, 6.62], ["Ta", 1.37, 6.08, 8.32], ["Ta", -0.36, 7.49, 11.77], ["Ta", 1.4, 6.64, 14.06], ["Ta", -0.05, 7.61, 16.59], ["Ta", 1.44, 6.63, 18.88], ["Ta", -1.57, 10.12, 11.25], ["Ta", -0.09, 9.24, 14.01], ["Ta", 6.01, 2.1, 6.59], ["Ta", 7.52, 1.09, 8.82], ["Ta", 4.47, 4.56, 1.22], ["Ta", 6.13, 3.36, 3.35], ["Ta", 7.44, -0.7, 11.34], ["Ta", 2.74, 3.82, 3.65], ["Ta", 5.93, 1.97, 11.3], ["Ta", 1.53, 6.63, 3.57], ["Ta", 4.15, 4.77, 6.51], ["Ta", 5.98, 3.81, 8.93], ["Ta", 4.33, 4.62, 11.41], ["Ta", 5.95, 3.89, 13.71], ["Ta", 4.49, 4.8, 16.49], ["Ta", 0.04, 9.19, 8.85], ["Ta", 2.98, 7.3, 6.05], ["Ta", 4.76, 6.32, 8.6], ["Ta", 2.86, 7.2, 11.86], ["Ta", 4.43, 6.49, 14.04], ["Ta", 2.93, 7.42, 16.48], ["Ta", -1.46, 12.03, 8.84], ["Ta", 1.51, 10.07, 6.24], ["Ta", 3.21, 8.9, 8.46], ["Ta", 1.13, 10.29, 11.83], ["Ta", 2.95, 9.33, 13.98], ["Ta", 1.44, 10.25, 16.47], ["Ta", 3.03, 9.27, 18.86], ["Ta", -0.09, 12.99, 11.53], ["Ta", 1.42, 12.04, 14.12], ["Ta", 6.09, 7.25, 1.29], ["Ta", 7.61, 6.49, 3.69], ["Ta", 9.03, 1.85, 11.32], ["Ta", 4.54, 6.44, 3.66], ["Ta", 7.3, 4.81, 6.4], ["Ta", 9.03, 3.67, 8.81], ["Ta", 7.49, 4.42, 11.44], ["Ta", 3.02, 9.25, 3.7], ["Ta", 5.98, 7.42, 6.18], ["Ta", 7.76, 6.19, 8.63], ["Ta", 5.67, 7.09, 11.28], ["Ta", 7.47, 6.43, 13.9], ["Ta", 6.03, 7.4, 16.39], ["Ta", 1.47, 11.6, 8.64], ["Ta", 4.53, 10.0, 6.16], ["Ta", 6.37, 8.82, 8.41], ["Ta", 4.26, 9.63, 11.23], ["Ta", 5.8, 8.86, 13.32], ["Ta", 4.41, 10.14, 16.52], ["Ta", 0.12, 14.62, 8.95], ["Ta", 3.05, 12.69, 6.41], ["Ta", 4.49, 11.67, 8.42], ["Ta", 3.03, 13.32, 11.98], ["Ta", 4.36, 12.05, 13.98], ["Ta", 10.36, 4.67, 6.44], ["Ta", 4.54, 11.86, 18.86], ["Ta", 1.56, 15.7, 11.51], ["Ta", 2.98, 14.84, 14.14], ["Ta", 7.59, 10.05, 1.25], ["Ta", 9.06, 9.18, 3.73], ["Ta", 10.57, 4.33, 11.37], ["Ta", 6.03, 9.15, 3.66], ["Ta", 8.91, 7.45, 6.41], ["Ta", 10.63, 6.37, 8.71], ["Ta", 9.39, 7.98, 11.78], ["Ta", 4.54, 12.0, 3.87], ["Ta", 7.54, 10.11, 6.24], ["Ta", 9.29, 9.31, 8.74], ["Ta", 7.58, 10.42, 11.64], ["Ta", 8.93, 9.23, 14.03], ["Ta", 7.82, 10.02, 16.82], ["Ta", 3.07, 14.72, 9.07], ["Ta", 6.05, 12.68, 6.31], ["Ta", 7.6, 11.97, 8.66], ["Ta", 6.35, 13.18, 11.76], ["Ta", 7.44, 11.91, 13.92], ["Ta", 5.89, 12.94, 16.43], ["Ta", 7.53, 11.92, 18.93], ["Ta", 4.61, 15.49, 6.41], ["Ta", -2.96, 3.8, 8.7], ["Ta", 4.58, 15.79, 11.53], ["Ta", 5.89, 14.59, 13.92], ["Ta", 11.97, 7.35, 6.4], ["Ta", 13.56, 6.08, 8.49], ["Ta", -6.04, 7.37, 11.33], ["Ta", -4.61, 6.48, 13.73], ["Ta", 12.3, 7.86, 11.64], ["Ta", 7.54, 11.76, 3.69], ["Ta", 1.5, -0.88, 6.25], ["Ta", 3.0, -1.59, 8.77], ["Ta", 1.57, -0.65, 11.38], ["Ta", 2.79, -1.75, 13.78], ["Ta", -0.06, 1.77, 6.19], ["Ta", 1.46, 1.04, 8.68], ["Ta", -0.03, 1.86, 11.33], ["Ta", 1.4, 0.98, 13.85], ["Ta", -0.03, 1.82, 16.25], ["Ta", -4.52, 6.29, 8.66]]}, "notes_on_the_results": {"doubts": ["In the relaxation up to 15% of a cell's atoms on sites moved by over 0.6 Å, so the lattice has partly rebuilt itself, and the name says only how it began.", "A cell changed its shape by 4%, which a film's surroundings might not allow."]}, "run_times": ["relaxations with the learned potential PET-MAD, and not DFT, 4 runs (198 atoms): 35 to 219 s each on 4 vCPUs (AMD EPYC, Intel Xeon).", "PBEsol relaxation, in VASP, 9 runs (198 atoms): 1,126 to 7,081 s each on 32 vCPUs (AMD EPYC, Intel Xeon).", "r²SCAN single point with optical matrix elements, in VASP, 6 runs (198 atoms): 1,182 to 3,458 s each on 32 vCPUs (AMD EPYC, Intel Xeon).", "PBEsol single point with optical matrix elements, in VASP, 6 runs (198 atoms): 949 to 2,078 s each on 32 vCPUs (AMD EPYC, Intel Xeon).", "LDA single point with optical matrix elements, in VASP, 6 runs (198 atoms): 1,019 to 2,146 s each on 32 vCPUs (AMD EPYC, Intel Xeon)."]}